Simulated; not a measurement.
{"title": "Infrared bands before and after a step. H₂S(g) → SH* + H*, at two bonded surface atoms (bare Ge and bare Ge) on otherwise H-covered Ge(110)", "sort": "dissociative adsorption", "process": "epitaxy on Ge from the vapour, or its doping, pretreatment or contamination", "equation": "H₂S(g) → SH* + H*", "surface": "H-covered Ge(110): unreconstructed. Each dangling bond bears H, except at the reacting site. The site is two bonded surface atoms (Ge and Ge), which are bare. What it costs to uncover a site isn't counted. In the equation, * marks a group on the surface.", "molecules": ["hydrogen sulfide"], "series": [{"series": "dissociative adsorption, as the reaction changes (crystal: Ge; face: (110); cover of the other sites: H; at two bonded surface atoms (bare Ge and bare Ge))", "what_changes": "the reaction", "here": "H₂S(g) → SH* + H*"}, {"series": "dissociative adsorption, as the crystal changes (reaction: H₂S(g) → SH* + H*; face: (110); cover of the other sites: H; site: two bonded surface atoms)", "what_changes": "the crystal", "here": "Ge, at two bonded surface atoms (bare Ge and bare Ge)"}, {"series": "dissociative adsorption, as the face changes (reaction: H₂S(g) → SH* + H*; crystal: Ge; cover of the other sites: H)", "what_changes": "the face", "here": "(110), at two bonded surface atoms (bare Ge and bare Ge)"}], "method": {"structures": "The slab has 5 atomic layers, and was built at the bulk's r²SCAN+rVV10 lattice constants. Its lowest layer is held, as is the underside's ending of H. The top's reconstruction and cover were chosen, and weren't tested against others. A learned potential (or in a few steps a rule) proposed the step's product, and r²SCAN+rVV10 in our DFT code relaxed it and the surface before the step. Lower forms may exist. The periodic cell is 12.00 by 11.31 Å at 90°, with about 10 Å of vacuum along z. For this record each method relaxed all but the 24 held atoms again, in that same cell, by our quasi-Newton optimiser on VASP's forces, to 0.015 eV/Å unless a doubt says otherwise.", "dft": "Plane-wave PAW DFT in VASP 6.6.1, with a cutoff of 520 eV, a 2×2 mesh of k-points shifted from Γ by 0.5 and 0.5 of a step, Gaussian smearing of 0.02 eV, a dipole correction, and no spin unless a note says so. The slab's Ge has no semicore shells, but for some or all of the atoms that move. A value is r²SCAN+rVV10's unless it names another method.", "vibrations": "Each method's force constants are from central differences of its forces, at ±0.03 Å, or ±0.015 Å for an H on C, N, O, F or another H. Only the atoms whose positions are listed move: the added and the reacting groups, some other groups whose bond to H the step stretches, shortens or turns, and some of the atoms that hold them. The others are held in place, and atoms that a translation of the slab relates share their constants.", "bands": "A band gathers nearby modes with one assignment, and gives their summed intensity and their mean wavenumber, weighted by the intensities of r²SCAN+rVV10's modes. Another method's modes, and those with every moving H replaced by D, are matched by overlap, and left out where that is poor. Modes under 300 cm⁻¹ aren't given, nor the slab's own, nor most that are dark because like groups move out of phase. A band's coupling is the kinetic energy that the held neighbours would have as free masses, as a share of its own. It's stated from 4%, where the band is less sure, and the band is left out from 8%, or from 30% for a ligand's own motion. Some that are given still lie among the slab's own phonons, and would mix with them.", "assignments": "Our code makes the assignments, by each bond's share of the potential energy and the bends' kinetic energies. Shares are rough for bends, and for bonds in a ring or a bridge, so a name with a share under half is unsure too. “On” lists a group's bonded neighbours, and a dash says nothing of a bond's order. A force constant is the Cartesian one between the bond's two atoms, along the bond, and not a valence one.", "intensities": "An intensity is the usual double-harmonic one, per mole of cells, for only the named directions of the field. The normal one is from the slope of the whole cell's dipole, so it includes the slab's screening, and is that for a field in the vacuum. That slope is found from the forces in fields of ±0.1 V/Å. No in-plane one is given for a structure with spin, a gap under 0.5 eV or Born charges that failed our checks, where a band that looks weak may be strong for a field along the surface.", "anharmonicity": "“With anharmonicity” is an estimate for stretches of H, which takes each bond as a Morse oscillator whose exponent is from DFT's forces at ±0.06 Å, with one exponent for all of a carbon's H. It's rough for hydrogen-bonded groups."}, "known_errors": ["Against 31 measured bands of groups on semiconductors, r²SCAN+rVV10's wavenumbers (with anharmonicity for stretches of H, and otherwise harmonic) are a median 0.6% off, or 12 cm⁻¹, with 12 too high. 30 are within 6%, and the worst is 7% off. Of 23 differences of 20 cm⁻¹ or more between like bands, 23 have the right sign, and their median error is 30%. That passed our marks, which were a median of 2.5%, nine in ten within 6%, four signs in five, and differences to 50%.", "Intensities weren't checked on surfaces. In 21 measured bands of 8 small gases, r²SCAN+rVV10's are a median 18% off, and lie between 0.7 and 1.6 times the measured ones, which are themselves unsure by 10 to 20%.", "On 10 structures, letting one more shell of atoms move moved the bands above 1200 cm⁻¹ by a median of under 0.1% (at most 0.9%), and moved or split the lower ones by a median 0.7% (at most 7.4%). The former's intensities of over 10 km/mol changed by a median of under 1% (at most 87%).", "On 10 structures, a cutoff of 800 eV with finer grids (or on a metal a finer k-mesh and semicore shells) moved the bands above 1200 cm⁻¹ by a median 0.4% (at most 0.9%), and moved or split the lower ones by a median 0.2% (at most 2.1%). The former's intensities of over 10 km/mol changed by a median 3% (at most 25%).", "Wavenumbers are unscaled, and are for this one structure at rest, with its periodic images moving in phase. Overtones, Fermi resonances, line widths, temperature, other conformers and sites, and coupling to groups that are held are all left out."], "before_the_step": {"moving_atoms": "Ge₂H₂", "modes_given": "6 of 12", "bands": [{"assignment": "Ge–H stretch of GeH on three Ge", "at": "Ge1 Ge5", "modes": 2, "harmonic_per_cm": {"r²SCAN+rVV10": 2032, "rev-vdW-DF2": 1937, "PBEsol": 1971}, "range_per_cm": [2020, 2042], "with_anharmonicity_per_cm": 1951, "harmonic_with_D_per_cm": 1447, "bond_Å": {"r²SCAN+rVV10": 1.547, "rev-vdW-DF2": 1.563, "PBEsol": 1.555}, "force_constant_eV_per_Å2": 14.5}, {"assignment": "bend of GeH on three Ge", "at": "Ge1 Ge5", "modes": 4, "harmonic_per_cm": {"r²SCAN+rVV10": 576, "rev-vdW-DF2": 542, "PBEsol": 543}, "range_per_cm": [569, 580], "harmonic_with_D_per_cm": 411}], "agreement": "rev-vdW-DF2's wavenumbers lie a mean 5.3% below r²SCAN+rVV10's. PBEsol's wavenumbers lie a mean 4.4% below r²SCAN+rVV10's.", "positions_Å": "Ge1 0.00 -0.01 13.97; Ge5 5.95 4.33 13.97; H73 0.01 0.90 15.22; H76 6.07 3.37 15.19"}, "after_the_step": {"moving_atoms": "Ge₄H₄S", "modes_given": "12 of 27", "bands": [{"assignment": "S–H stretch of SH on Ge", "at": "S83", "modes": 1, "harmonic_per_cm": {"r²SCAN+rVV10": 2651, "rev-vdW-DF2": 2541, "PBEsol": 2488}, "with_anharmonicity_per_cm": 2542, "harmonic_with_D_per_cm": 1904, "normal_intensity_km_per_mol": {"r²SCAN+rVV10": 0.0, "rev-vdW-DF2": 0.1, "PBEsol": 1.4}, "bond_Å": {"r²SCAN+rVV10": 1.344, "rev-vdW-DF2": 1.358, "PBEsol": 1.364}, "force_constant_eV_per_Å2": 25.1}, {"assignment": "Ge–H stretch of GeH on three Ge", "at": "Ge1 Ge5 Ge8", "modes": 3, "harmonic_per_cm": {"r²SCAN+rVV10": 2056, "rev-vdW-DF2": 1966, "PBEsol": 1993}, "range_per_cm": [2037, 2081], "with_anharmonicity_per_cm": 1975, "harmonic_with_D_per_cm": 1463, "bond_Å": {"r²SCAN+rVV10": 1.542, "rev-vdW-DF2": 1.556, "PBEsol": 1.55}, "force_constant_eV_per_Å2": 14.9}, {"assignment": "bend of SH on Ge", "at": "S83", "modes": 1, "harmonic_per_cm": {"r²SCAN+rVV10": 704, "rev-vdW-DF2": 679, "PBEsol": 688}, "harmonic_with_D_per_cm": 513, "normal_intensity_km_per_mol": {"r²SCAN+rVV10": 0.3, "rev-vdW-DF2": 0.1, "PBEsol": 0.2}}, {"assignment": "bend of GeH on three Ge", "at": "Ge1 Ge5 Ge8", "modes": 6, "harmonic_per_cm": {"r²SCAN+rVV10": 564, "rev-vdW-DF2": 530, "PBEsol": 532}, "range_per_cm": [559, 579], "harmonic_with_D_per_cm": 403}, {"assignment": "Ge–S stretch of SH on Ge", "at": "S83", "modes": 1, "harmonic_per_cm": {"r²SCAN+rVV10": 366, "rev-vdW-DF2": 348, "PBEsol": 361}, "harmonic_with_D_per_cm": 361, "bond_Å": {"r²SCAN+rVV10": 2.256, "rev-vdW-DF2": 2.274, "PBEsol": 2.253}, "force_constant_eV_per_Å2": 9.7}], "agreement": "rev-vdW-DF2's wavenumbers lie a mean 4.6% below r²SCAN+rVV10's, and it agrees on the order of 2 of 2 pairs of bands 20 to 200 cm⁻¹ apart. PBEsol's wavenumbers lie a mean 3.7% below r²SCAN+rVV10's, and it agrees on the order of 2 of 2 pairs of bands 20 to 200 cm⁻¹ apart.", "positions_Å": "Ge1 -0.02 -0.03 13.98; Ge4 2.00 4.32 13.95; Ge5 5.99 4.26 13.96; Ge8 4.02 5.68 13.95; H73 -0.06 0.86 15.24; H76 5.98 3.36 15.22; S83 1.93 3.17 15.89; H84 4.02 6.57 15.22; H85 3.23 2.83 15.87"}, "difference_spectrum": {"about": "r²SCAN+rVV10's harmonic spectrum of the moving groups alone, after the step less before, for a field along the normal, with Gaussian lines 20 cm⁻¹ wide at half height. These are its largest peaks above 950 cm⁻¹ that come from the bands given, each as the km/mol of one line of the same height. A band that only shifts makes a loss beside a gain, though one of the two can be too low or too weak to be listed. Gases aren't included. Nor are any groups that were held, whose intensities can change by as much or more, as an adsorbate screens or turns them.", "peaks": [{"per_cm": 2081, "mostly": "Ge–H stretch of GeH on three Ge"}, {"per_cm": 2058, "mostly": "Ge–H stretch of GeH on three Ge"}, {"per_cm": 2040, "mostly": "Ge–H stretch of GeH on three Ge"}, {"per_cm": 2019, "mostly": "Ge–H stretch of GeH on three Ge"}], "held_groups": "By PBEsol's forces in fields of ±0.1 V/Å, and with each bond as a local mode, the held bonds' stretches' summed normal intensity goes from 116 to 110 km/mol for 8 Ge–H."}, "run_times": ["r²SCAN+rVV10 relaxation in VASP, after a rough warm-up in PBEsol, 2 runs (82 to 85 atoms): 1,309 to 1,941 s each on 32 vCPUs (AMD EPYC).", "r²SCAN+rVV10 force constants and dipole derivatives by finite differences in VASP, after a rough warm-up in PBEsol, 4 runs (82 to 85 atoms): 4,399 to 8,406 s each on 32 vCPUs (AMD EPYC).", "r²SCAN+rVV10 forces in two fields along the normal in VASP, after a rough warm-up in PBEsol, 2 runs (82 to 85 atoms): 759 to 878 s each on 32 vCPUs (AMD EPYC).", "rev-vdW-DF2 relaxation in VASP, after a rough warm-up in PBEsol, 2 runs (82 to 85 atoms): 1,521 to 1,626 s each on 16 vCPUs (AMD EPYC).", "rev-vdW-DF2 force constants and dipole derivatives by finite differences in VASP, after a rough warm-up in PBEsol, 3 runs (82 to 85 atoms): 2,311 to 11,399 s each on 16 vCPUs (AMD EPYC, Intel Xeon).", "rev-vdW-DF2 forces in two fields along the normal in VASP, after a rough warm-up in PBEsol, 2 runs (82 to 85 atoms): 838 to 844 s each on 16 vCPUs (AMD EPYC).", "PBEsol relaxation in VASP, after a rough warm-up in PBEsol, 2 runs (82 to 85 atoms): 607 to 1,214 s each on 16 vCPUs (AMD EPYC, Intel Xeon).", "PBEsol force constants and dipole derivatives by finite differences in VASP, after a rough warm-up in PBEsol, 3 runs (82 to 85 atoms): 1,805 to 6,996 s each on 16 vCPUs (AMD EPYC).", "PBEsol Born charges by perturbation theory in VASP, after a rough warm-up in PBEsol, 2 runs (82 to 85 atoms): 2,385 to 8,811 s each on 16 vCPUs (AMD EPYC).", "PBEsol forces in two fields along the normal in VASP, after a rough warm-up in PBEsol, 2 runs (82 to 85 atoms): 352 to 479 s each on 16 vCPUs (AMD EPYC)."]}